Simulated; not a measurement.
{"formula": "NiS", "space_group": "P6_3/mmc", "property": "relaxed structure and ground state", "method": {"name": "PBE+U (U = 6.2 eV on Ni)", "program": "dft", "in_general": "The crystal is relaxed with density functional theory in a plane-wave PAW code, using PBE+U, with spin. That is PBE, a GGA functional, with Dudarev's U of 2.4 eV on V, 2.8 eV on Cr, 3.9 eV on Mn, 3.5 eV on Fe, 3.32 eV on Co, 6.2 eV on Ni, 4.38 eV on Mo and 6.2 eV on W. DFT starts from a learned potential's guess (PET-MAD or PET-OMat) where that lies near the starting structure, and from the starting structure too where the guess goes far. A few collinear magnetic orders are tried wherever a moment survives, and the relaxation keeps the starting symmetry unless such an order, or an order of the orbitals, lowers it. All this is at 0 K, for perfectly ordered crystals, without zero-point energy, spin–orbit coupling or long-range dispersion forces. Each U acts on the metal's d orbitals, made orthogonal to its neighbours' orbitals. The values are those that Wang et al. use (2021, Sci. Rep. 11, 15496), but we refitted V's, Cr's and Fe's to measured enthalpies, since theirs act on other orbitals and are too strong on these. With a U the d electrons can settle in several states, so the DFT code searches for the lowest within the cell. Where its orbitals have less symmetry than the crystal, the atoms are free to follow.", "caveats": ["The U was chosen for oxides and halides. In our tests with r²SCAN and its own U on 17 magnetic insulators of Cr to Ni with S, Se or Te, the gaps missed the measured ones by 0.6 eV on average with that U, and by 0.7 without. Those of Cr and Mn stayed too narrow, and those of FePS₃, La₂Co₂O₃Se₂ and NiS₂ became about 1 eV too wide. It also gave gaps of about 1.5 eV to NiS, which is probably a metal (Panda et al., arXiv:1311.7443), and to FeS as it relaxed from NiS's structure, though its real form has 0.04 (quoted by Ricci and Bousquet, arXiv:1511.01327)."]}, "notes": ["The U was chosen for oxides and halides. In our tests with r²SCAN and its own U on 17 magnetic insulators of Cr to Ni with S, Se or Te, the gaps missed the measured ones by 0.6 eV on average with that U, and by 0.7 without. Those of Cr and Mn stayed too narrow, and those of FePS₃, La₂Co₂O₃Se₂ and NiS₂ became about 1 eV too wide. It also gave gaps of about 1.5 eV to NiS, which is probably a metal (Panda et al., arXiv:1311.7443), and to FeS as it relaxed from NiS's structure, though its real form has 0.04 (quoted by Ricci and Bousquet, arXiv:1511.01327)."], "values": {"volume_Å3_per_atom": 15.23, "density_g_per_cm3": 4.95, "band_gap_eV": 1.36, "least_direct_gap_eV": 1.72, "magnetic_order": "antiferromagnetic", "net_spin_moment_μB_per_formula_unit": 0.0, "largest_atomic_spin_moment_μB": 1.48}, "structure": {"cell": {"a": 3.534, "c": 5.631}, "sites": [["Ni", "2a", 0, 0, 0], ["S", "2c", "1/3", "2/3", 0.25]], "relaxed_in": "PBE+U (U = 6.2 eV on Ni)", "starting_structure": "a measured one from the Crystallography Open Database", "before_relaxation": {"space_group": "P6_3/mmc", "cell": {"a": 3.439, "c": 5.351}, "sites": [["Ni", "2a", 0, 0, 0], ["S", "2c", "1/3", "2/3", 0.25]]}}, "measured": ["Measured at 300 K: a = 3.439 Å and c = 5.351 Å (Trahan et al., Physical Review B, 1970; COD 9009240). The relaxed volume is 11.1% larger."], "notes_on_the_results": {"notes": ["Relaxed NiS: space group P6_3/mmc, 4 atoms in the primitive cell, 15.23 Å³ per atom, 4.95 g/cm³", "Neighbours: Ni has 6 S at 2.48 Å and 2 Ni at 2.82 Å [NiS₆ octahedron]. S has 6 Ni at 2.48 Å.", "Formation energy: not given, since in PBE+U it is measured from an energy of Ni fitted to oxides and halides, which may not hold here. In our tests in r²SCAN+U such fitted energies put FeS₂, MoS₂, VN, WC and NiAl 0.3 to 0.6 eV per atom above their measured enthalpies.", "Energy above competing phases: not given, for the same reason.", "Magnetism: antiferromagnetic, with no net moment. Spins are opposed in all of the Ni–Ni pairs at 2.82 Å and in none at 3.53 Å. The spins form alternating (001) layers, 2.8 Å apart. The moments within atomic spheres, whose radii are about 0.4 of each atom's shortest bond and so grow with it, are Ni ±1.48 μB.", "This is the lowest state found from ten collinear starts. On the structure relaxed from parallel spins, rougher runs with fewer k-points give the states these energies in meV per Ni, by the share of Ni–Ni pairs that are opposed: this order (all at 2.86 Å, none at 3.56 Å, all at 4.57 Å and none at 6.17 Å), −158; half at 2.86 Å, none at 3.56 Å, half at 4.57 Å and none at 6.17 Å, −97; all at 2.86 Å, 2/3 at 3.56 Å, 1/3 at 4.57 Å and 2/3 at 6.17 Å, −85; none at 2.86 Å, 2/3 at 3.56 Å, 2/3 at 4.57 Å and 1/3 at 6.17 Å, −85; parallel, 0. With each relaxed and with the full k-points, this state lies 167 meV per Ni below parallel spins. The list leaves out further states, from −82 up.", "Occupations of the d shells' natural orbitals, out of 1 for each spin, with U = 6.2 eV on Ni: Ni, majority 0.99 × 5 and minority 0.99 × 3, 0.26 × 2.", "Band gap (PBE+U): 1.36 eV, indirect, from A to a point near k = (0.24, 0, 0.41). The least direct gap is 1.72 eV, at a point near k = (0.19, 0, 0.38). Here k is in the reciprocal axes of the conventional cell."], "on_the_method": {"caveats": ["Formation energy: not given, since in PBE+U it is measured from an energy of Ni fitted to oxides and halides, which may not hold here. In our tests in r²SCAN+U such fitted energies put FeS₂, MoS₂, VN, WC and NiAl 0.3 to 0.6 eV per atom above their measured enthalpies."]}}, "run_times": {"this_calculation": ["PBE+U single point, 2 runs (4 atoms, 245 k-points, spin-polarised): 3 to 6 s each on 4 vCPUs (AMD EPYC).", "PBE+U search for the lowest filling of the orbitals (4 atoms, 75 k-points, spin-polarised, light settings): 9 s on 4 vCPUs (AMD EPYC).", "PBE+U relaxation, 3 runs (4 atoms, spin-polarised): from 5 s (320 k-points, 2 steps) to 10 s (968 k-points, 7 steps) on 4 vCPUs (AMD EPYC), summing to 21 s.", "PBE+U single point, 16 runs: from 3 s (4 atoms, 245 k-points, light settings) to 10 s (16 atoms, 60 k-points, spin-polarised, light settings) on 4 vCPUs (AMD EPYC), summing to 92 s.", "PBE+U single point with band energies, 2 runs (4 atoms, 847 k-points, spin-polarised): 7 s (bands at 134 k-points) and 7 s (bands at 86 k-points) on 4 vCPUs (AMD EPYC).", "Together these used 9.7 vCPU-minutes."]}}